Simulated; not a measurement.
{"material": "Pnma ZrGe(001) on P-6m2 TaN(10-11)", "family": "joints between two conductors", "design": {"substrate": "TaN P-6m2", "film": "ZrGe", "fit": 1}, "method": "One abrupt interface between two stoichiometric slabs in vacuum, at 0 K, with the film strained to the substrate. Indices are on the axes of each space group's standard setting. Each crystal was relaxed beforehand in r²SCAN+rVV10 in VASP. The learned potential PET-MAD ranked its faces and endings, and with D3 chose the arrangement, and but for magnetic metals and some other magnets set the film's thinning and inner displacements and each slab's far face, which DFT holds as they are. r²SCAN+rVV10 in our DFT code (PAW, 480 eV, dipole correction) relaxed up to 6 Å on each side of the interface, and the same atoms of each slab alone, for up to three pairs of endings. The values are those of the pair with the highest work of separation less the cost of its two cuts, which is the potential's less what the bare slabs gain in DFT.", "check_against_measurements": {"summary": "The works were compared with published values for 30 pairs. The 6 pairs of solid elements, whose values rest on estimated surface energies, were 0.27 J/m² off (root mean square), but the 24 of a metal on a carbide, nitride or boride, mostly measured as liquid drops and then raised by 28% (the median by which the solid metals' calculated surface energies exceed their liquids' measured surface tensions), were 1.3 J/m² too high on average, and their differences hardly beat predicting none (1.15 against 1.26 J/m²). The work functions of 41 faces, nearly all of elements, were 0.31 eV off, and 0.11 eV too low on average. Works between other compounds, and the distance, are unchecked. About a fifth of the library was added after this comparison: most of its magnets, ordered alloys and semimetals, every crystal of over 24 atoms, and those with Pr, Nd or a noble gas.", "properties": {"work of separation": {"bar": "missed, with an error in a change of 1.18 J/m², against a bar of 0.45 and 1.44 for predicting no change", "least_change_taken_as_resolved": "1.45 J/m²"}, "contact potential": {"bar": "missed, with an error in a change of 0.41 eV, against a bar of 0.30 and 0.82 for predicting no change", "least_change_taken_as_resolved": "0.45 eV"}}}, "warnings": ["Nothing tests how far the two crystals would react in time, or whether this interface could be grown. Other faces, endings or oxygen contents can give very different values."], "substrate": {"formula": "TaN", "space_group": "P-6m2", "lattice_lengths_A": [2.931, 2.931, 2.881], "face": "(10-11)", "cells_in_the_ending": 1, "outer_planes_before_relaxing": "Ta, N at 0.3 Å, Ta at 1.9 Å, N at 2.2 Å", "on_the_relaxed_bare_face": "each element's outermost atom lies at a depth of 0.0 Å for Ta and 0.3 Å for N", "bare_work_function_eV": 4.28}, "film": {"formula": "ZrGe", "space_group": "Pnma", "lattice_lengths_A": [7.081, 3.903, 5.399], "face": "(001)", "cells_in_the_ending": 1, "outer_planes_before_relaxing": "ZrGe, ZrGe at 1.2 Å, ZrGe at 2.8 Å", "on_the_relaxed_bare_face": "each element's outermost atom lies at a depth of 0.0 Å for Ge and 0.1 Å for Zr", "note": "The lattice lengths are the unstrained crystal's, and the bare levels the strained film's.", "bare_work_function_eV": 3.79}, "fit": "2 cells of ZrGe(001) on 5 of TaN(10-11), with [010] along [10-1-2], in 56.3 Å² and 110 atoms; the film is strained by +3.5% and −1.6% in the plane and −0.2% along its normal", "values": {"work_of_separation_J_per_m2": 3.47, "shortest_distance_across_A": 2.4, "contact_potential_eV": -0.49}, "standard_errors": {}, "definitions": {"work_of_separation_J_per_m2": "The energy to part the interface into two relaxed slabs, with the film still strained.", "shortest_distance_across_A": "The shortest distance between an atom of the substrate and one of the film.", "contact_potential_eV": "The film's work function less the substrate's, on the bare faces that join."}, "search": ["the learned potential PET-MAD, with D3's dispersion, relaxed 32 placings, and has a work of separation of 3.62 J/m² for this one", "TaN ends, before relaxing and in one cell of its face, in Ta, N at 0.3 Å, Ta at 1.9 Å, N at 2.2 Å", "ZrGe ends, before relaxing and in one cell of its face, in ZrGe, ZrGe at 1.2 Å, ZrGe at 2.8 Å"], "other_endings": [], "bonding": "shortest distance across 2.40 Å (Zr–N, the film's atom first); contacts within 1.17 times their covalent radii and 0.7 Å of both atoms' shortest: Zr–N 3.6 per nm² at 2.40–2.44 Å, Ge–Ta 10.7 per nm² at 2.52–2.95 Å, Zr–Ta 7.1 per nm² at 2.94–3.01 Å", "structure": {"cell_A": [[0.0, 7.678, 0.0], [-7.326, 3.839, 0.0], [0.0, 0.0, 40.32]], "symbols": "N Ta N Ta N Ta N Ta N Ta N Ta N Ta N Ta N Ta N Ta N Ta N Ta N Ta N Ta N Ta N Ta N Ta N Ta N Ta N Ta N Ta N Ta N Ta N Ta N Ta N Ta N Ta N Ta N Ta N Ta N Ta N Ta N Ta N Ta N Ta Zr Ge Ge Zr Zr Ge Ge Zr Zr Ge Ge Zr Zr Ge Ge Zr Zr Ge Ge Zr Zr Ge Ge Zr Zr Ge Ge Zr Zr Ge Ge Zr Zr Ge Ge Zr Zr Ge Ge Zr", "substrate_atoms": 70, "positions_from_the_learned_potential_A": [[-2.93, 2.99, 7.39], [-4.39, 9.17, 7.63], [-2.93, 8.59, 9.21], [-2.93, 3.11, 9.51], [-4.4, 2.59, 11.13], [-2.93, 8.64, 11.42], [-4.4, 8.12, 13.0], [-4.4, 2.65, 13.32], [-2.93, 2.14, 14.9], [-4.4, 8.19, 15.23], [-4.4, 3.82, 16.81], [-2.95, 2.18, 17.16], [-4.39, 9.38, 18.68], [-5.87, 7.65, 19.15], [-1.47, 6.83, 7.39], [-2.93, 5.33, 7.63], [-1.46, 4.75, 9.21], [-1.46, 6.95, 9.51], [-2.93, 6.43, 11.13], [-1.46, 4.8, 11.42], [-2.93, 4.29, 13.0], [-2.93, 6.48, 13.32], [-1.47, 5.98, 14.89], [-2.93, 4.34, 15.21], [-2.93, 7.69, 16.79], [-1.47, 6.03, 17.11], [-2.94, 5.57, 18.56], [-4.38, 3.92, 19.1], [-0.0, 2.99, 7.39], [-1.46, 1.49, 7.63], [-7.33, 4.75, 9.21], [-7.32, 6.95, 9.51], [-1.47, 2.59, 11.13], [-7.33, 4.8, 11.42], [-1.47, 8.12, 13.0], [-1.47, 2.65, 13.32], [-7.33, 5.98, 14.89], [-1.47, 8.18, 15.22], [-1.47, 3.84, 16.75], [-7.32, 6.03, 17.12], [-1.43, 1.7, 18.72], [-2.96, 7.68, 19.05], [-5.86, 10.67, 7.39], [-7.32, 9.17, 7.63], [-5.86, 8.59, 9.21], [-5.86, 3.11, 9.51], [-7.33, 10.27, 11.13], [-5.86, 8.64, 11.42], [-0.0, 4.29, 13.0], [-7.33, 10.32, 13.32], [-5.86, 9.82, 14.9], [-7.32, 8.19, 15.22], [-7.32, 11.51, 16.77], [-5.85, 9.85, 17.19], [-0.04, 5.54, 18.76], [-1.48, 3.87, 18.93], [-4.4, 6.83, 7.39], [-5.86, 5.33, 7.63], [-4.4, 4.75, 9.21], [-4.39, 6.95, 9.51], [-5.86, 6.43, 11.13], [-4.39, 4.8, 11.42], [-5.86, 4.29, 13.0], [-5.86, 6.48, 13.32], [-4.4, 5.98, 14.88], [-5.86, 4.33, 15.22], [-5.87, 7.69, 16.83], [-4.4, 6.03, 17.12], [-5.87, 5.57, 18.58], [-7.29, 3.88, 18.97], [-4.49, 5.69, 32.87], [-6.38, 3.77, 32.93], [-2.59, 3.77, 32.34], [-0.66, 5.69, 31.77], [-5.32, 3.76, 30.34], [-3.31, 5.69, 30.29], [-7.01, 9.52, 29.21], [-1.68, 3.76, 29.1], [-4.33, 5.68, 27.69], [-6.32, 3.76, 27.56], [-2.66, 3.76, 26.54], [-0.66, 5.68, 26.41], [-5.36, 3.76, 25.0], [-3.36, 5.66, 24.85], [-6.96, 9.57, 23.79], [-1.62, 3.75, 23.71], [-4.35, 5.71, 22.24], [-6.02, 3.82, 21.26], [-2.7, 3.82, 21.2], [-0.63, 5.73, 21.11], [-4.49, 9.52, 32.87], [-6.38, 7.61, 32.93], [-2.59, 7.6, 32.34], [-0.66, 1.85, 31.77], [-5.32, 7.6, 30.34], [-3.31, 1.85, 30.29], [-7.01, 5.68, 29.21], [-1.68, 7.6, 29.1], [-4.33, 9.52, 27.69], [-6.32, 7.59, 27.56], [-2.66, 7.6, 26.54], [-0.66, 1.84, 26.41], [-5.36, 7.6, 24.96], [-3.38, 1.87, 24.8], [-6.95, 5.63, 23.79], [-1.64, 7.61, 23.89], [-4.36, 9.49, 22.12], [-6.29, 7.57, 21.97], [-2.59, 7.56, 21.52], [-0.81, 1.87, 21.12]], "relaxed_positions_A": [[-2.93, 2.99, 7.39], [-4.39, 9.17, 7.63], [-2.93, 8.59, 9.21], [-2.93, 3.11, 9.51], [-4.4, 2.59, 11.13], [-2.93, 8.64, 11.42], [-4.4, 8.12, 13.0], [-4.4, 2.65, 13.32], [-2.94, 2.13, 14.91], [-4.4, 8.17, 15.23], [-4.4, 3.8, 16.82], [-2.94, 2.16, 17.16], [-4.4, 9.35, 18.68], [-5.89, 7.66, 19.13], [-1.47, 6.83, 7.39], [-2.93, 5.33, 7.63], [-1.46, 4.75, 9.21], [-1.46, 6.95, 9.51], [-2.93, 6.43, 11.13], [-1.46, 4.8, 11.42], [-2.93, 4.29, 13.0], [-2.93, 6.48, 13.32], [-1.47, 5.97, 14.9], [-2.94, 4.32, 15.22], [-2.93, 7.66, 16.8], [-1.48, 6.01, 17.12], [-2.95, 5.55, 18.58], [-4.38, 3.9, 19.09], [-0.0, 2.99, 7.39], [-1.46, 1.49, 7.63], [-7.33, 4.75, 9.21], [-7.32, 6.95, 9.51], [-1.47, 2.59, 11.13], [-7.33, 4.8, 11.42], [-1.47, 8.12, 13.0], [-1.47, 2.65, 13.32], [-7.32, 5.97, 14.9], [-1.47, 8.17, 15.22], [-1.47, 3.82, 16.77], [-7.32, 6.01, 17.13], [-1.43, 1.67, 18.75], [-2.97, 7.67, 19.05], [-5.86, 10.67, 7.39], [-7.32, 9.17, 7.63], [-5.86, 8.59, 9.21], [-5.86, 3.11, 9.51], [-7.33, 10.27, 11.13], [-5.86, 8.64, 11.42], [0.0, 4.29, 13.0], [-7.33, 10.32, 13.32], [-5.86, 9.8, 14.91], [-7.32, 8.17, 15.22], [-7.32, 11.5, 16.79], [-5.85, 9.84, 17.18], [-0.03, 5.5, 18.77], [-1.49, 3.84, 18.94], [-4.4, 6.83, 7.39], [-5.86, 5.33, 7.63], [-4.4, 4.75, 9.21], [-4.39, 6.95, 9.51], [-5.86, 6.43, 11.13], [-4.39, 4.8, 11.42], [-5.86, 4.29, 13.0], [-5.86, 6.48, 13.32], [-4.4, 5.97, 14.9], [-5.86, 4.32, 15.22], [-5.87, 7.66, 16.84], [-4.41, 6.01, 17.13], [-5.86, 5.54, 18.61], [-7.27, 3.84, 18.97], [-4.48, 5.68, 32.9], [-6.37, 3.76, 32.97], [-2.58, 3.76, 32.37], [-0.65, 5.68, 31.81], [-5.31, 3.76, 30.38], [-3.3, 5.68, 30.33], [-7.0, 9.52, 29.25], [-1.67, 3.76, 29.14], [-4.32, 5.68, 27.73], [-6.32, 3.75, 27.6], [-2.65, 3.75, 26.57], [-0.65, 5.68, 26.44], [-5.35, 3.76, 25.01], [-3.34, 5.66, 24.9], [-6.96, 9.55, 23.81], [-1.6, 3.74, 23.77], [-4.32, 5.68, 22.31], [-6.0, 3.79, 21.29], [-2.67, 3.82, 21.25], [-0.6, 5.66, 21.1], [-4.48, 9.52, 32.9], [-6.37, 7.6, 32.97], [-2.58, 7.6, 32.37], [-0.65, 1.84, 31.81], [-5.31, 7.6, 30.38], [-3.3, 1.84, 30.33], [-7.0, 5.68, 29.25], [-1.67, 7.6, 29.14], [-4.32, 9.52, 27.73], [-6.32, 7.59, 27.6], [-2.65, 7.59, 26.57], [-0.65, 1.84, 26.44], [-5.36, 7.59, 25.02], [-3.35, 1.84, 24.87], [-6.95, 5.63, 23.8], [-1.61, 7.6, 23.92], [-4.32, 9.5, 22.24], [-6.26, 7.57, 22.06], [-2.54, 7.55, 21.53], [-0.76, 1.87, 21.09]], "largest_force_eV_per_A": 0.034}, "run_times": ["structure search with the learned potential PET-MAD and D3 (110 atoms): 208 s on 16 vCPUs (AMD EPYC).", "r²SCAN+rVV10 relaxation of a slab in our DFT code, 3 runs (40 to 110 atoms): 64 to 258 s each on 16 vCPUs (AMD EPYC, Intel Xeon).", "r²SCAN+rVV10 single point of a slab in our DFT code, 3 runs (40 to 110 atoms): 44 to 210 s each on 16 vCPUs (AMD EPYC, Intel Xeon)."]}